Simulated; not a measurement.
{"formula": "BaSr3Pb2", "space_group": "Pmc2_1", "property": "relaxed structure and formation energy", "method": {"name": "r²SCAN", "program": "our DFT code", "known_error": "On alloys and other crystals with few anions or none in our tests, it missed measured formation enthalpies by 0.05 eV per atom and volumes by 1.5% on average. Its competing phases and elements may have used any of our builds. Put on one zero, their energies agreed within 0.13 meV per atom in nine of ten, but about one magnetic run in fifty ended in another state."}, "notes": ["A learned potential took the relaxation's first steps, and DFT finished it. No distortion of lower symmetry was looked for, except any that an order of spins or orbitals brings, so the crystal may be unstable against one.", "The values with spin–orbit coupling rest on a further run, with no atom moved. All the others leave it out. In our tests on six compounds, our DFT code and VASP differed by 0.01 eV per atom on average in the coupling's effect on the formation energy.", "The hull is built from a list of measured and predicted phases of these elements, in the same method. Most of those were relaxed by a learned potential and then loosely by DFT, which in a few left the potential's cell as it was.", "Without spin–orbit coupling, which lowers free atoms of Tl, Pb, Bi and Po, the cohesive energy is too high.", "A label such as Sr1 counts that element's sites, in the structure's order.", "The formation energy is relative to bcc Ba, fcc Sr (ferromagnetic in r²SCAN, unlike the real metal; the moments lower that metal by about 8 meV per Sr atom) and fcc Pb.", "Our list of phases has no other structure of this formula, so none was compared.", "Its two gaps alone don't show whether spin–orbit coupling has inverted the bands.", "Without spin–orbit coupling, the gap in r²SCAN of a compound of Pb, Bi or Po can be far wider than the real one, as it is in PbTe and Bi₂Te₃.", "With spin–orbit coupling a gap in r²SCAN is usually too narrow, unless the bands are inverted, so it needn't be nearer the real one than the gap without."], "caution": "Some of these results are doubtful; see the notes after them.", "values": {"formation_energy_eV_per_atom": -0.734, "energy_above_hull_meV_per_atom": 3, "cohesive_energy_eV_per_atom": 2.91, "band_gap_eV": 0.39, "gap_is_direct": true, "least_direct_gap_eV": 0.39, "density_g_per_cm3": 5.52, "volume_Å3_per_atom": 40.84, "magnetic_order": "none", "formation_energy_with_spin_orbit_eV_per_atom": -0.751, "band_gap_with_spin_orbit_eV": 0.22, "least_direct_gap_with_spin_orbit_eV": 0.22, "dimensions_of_bonding": 3, "is_polar": true, "nearest_neighbours_Å": {"Sr–Pb": 3.34, "Ba–Pb": 3.6}, "neighbours": {"Ba": "5 Pb (1 at 3.60, 2 at 3.75 and 2 at 4.03 Å) and 6 Sr at 4.01 to 4.22 Å", "Sr1": "4 Pb (1 at 3.34, 2 at 3.40 and 1 at 3.45 Å), 6 Sr (2 at 3.99, 2 at 4.09 and 2 at 4.10 Å) and 2 Ba at 4.18 and 4.22 Å", "Sr2": "4 Pb (2 at 3.39, 1 at 3.45 and 1 at 3.47 Å), 4 Ba (2 at 4.01 and 2 at 4.14 Å) and 4 Sr (2 at 4.10, 1 at 4.15 and 1 at 4.16 Å)", "Sr3": "5 Pb (1 at 3.52, 2 at 3.76 and 2 at 4.00 Å) and 6 Sr at 3.99 to 4.16 Å", "Pb1": "8 Sr at 3.34 to 4.00 Å and 1 Ba at 3.60 Å", "Pb2": "5 Sr at 3.40 to 3.52 Å and 4 Ba (2 at 3.75 and 2 at 4.03 Å)"}, "lowest_mixture_of_other_formulas": [{"formula": "Sr2Pb", "space_group": "Pnma", "share_of_atoms": 0.5, "formation_energy_eV_per_atom": -0.718, "structure_is_from": "the Materials Project"}, {"formula": "BaSrPb", "space_group": "Pnma", "share_of_atoms": 0.5, "formation_energy_eV_per_atom": -0.758, "structure_is_by_analogy": true}], "energy_above_that_mixture_meV_per_atom": 3}, "structure": {"cell": {"a": 5.479, "b": 10.187, "c": 8.781}, "sites": [["Ba", "2a", 0, 0.0697, 0], ["Sr", "2a", 0, 0.3286, 0.3693], ["Sr", "2b", 0.5, 0.1781, 0.6703], ["Sr", "2b", 0.5, 0.4283, 0.0426], ["Pb", "2a", 0, 0.357, 0.7609], ["Pb", "2b", 0.5, 0.1474, 0.277]], "relaxed_in": "r²SCAN", "before_relaxation": {"source": "a calculated one from the Alexandria database", "space_group": "Pmc2_1", "cell": {"a": 5.504, "b": 10.296, "c": 8.757}, "sites": [["Ba", "2a", 0, 0.0681, 0], ["Sr", "2a", 0, 0.3272, 0.3685], ["Sr", "2b", 0.5, 0.1801, 0.673], ["Sr", "2b", 0.5, 0.4298, 0.0435], ["Pb", "2a", 0, 0.3587, 0.7645], ["Pb", "2b", 0.5, 0.1455, 0.2756]]}}, "notes_on_the_results": {"notes": ["With a gap as narrow as this crystal's, r²SCAN can put the wrong valley lowest, as it does in Ge.", "The relaxed crystal is itself among the listed phases, one from Alexandria.", "No moments survive from a start with parallel spins.", "The band gap is direct, at Γ."]}, "run_times": {"relaxation_and_ground_state": ["The learned potential PET-MAD, first guess at the structure, which DFT may not use (12 atoms): 22 s on 4 vCPUs (AMD EPYC).", "Our DFT code, r²SCAN single point, 4 runs (12 atoms, 24 k-points): from 16 s to 39 s (spin-polarised, light settings) on 4 vCPUs (Intel Xeon), summing to 1.8 min.", "Our DFT code, r²SCAN relaxation, 2 runs (12 atoms): 12 s (54 k-points, 6 steps) and 12 s (90 k-points, 2 steps) on 16 vCPUs (AMD EPYC).", "Our DFT code, r²SCAN single point with band energies (12 atoms, 54 k-points, bands at 68 k-points): 24 s on 16 vCPUs (AMD EPYC).", "Our DFT code, r²SCAN single point with band energies, 2 runs (12 atoms, 54 k-points, bands at 4 k-points): 14 to 29 s each on 4 vCPUs.", "Our DFT code, r²SCAN+SOC single point with band energies, 2 runs (12 atoms, 24 k-points): 16 s (bands at 11 k-points) and 22 s (with a search for the band edges over many further k-points) on 16 vCPUs (AMD EPYC).", "Together these used 34 vCPU-minutes."]}}